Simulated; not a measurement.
{"series": "The cleavage of B2 crystals on (1 0 0)", "what_changes": "the crystal", "about": "These values are gathered from the members' own records, and the series may have further members that aren't given here. A pair of members is compared in the methods that have both. The methods disagree on it if two put it in opposite orders, each by more than any stated margin, and it's otherwise too close to tell if one is within that margin. Signs are counted likewise. A percentage is null where the mean size is within the margin. Agreement between methods doesn't show that they're right.", "quantities": [{"quantity": "the lowest relaxed work of separation, in J/m²", "methods_and_checks": ["The work of separation is the energy to part the crystal at a cut, per unit area, and so is the sum of the two new faces' energies. The rigid one moves the two sides apart with no atom relaxed, and the traction is its slope with the opening. r²SCAN relaxed a member in VASP 6.6.1 (a patched build), and any other functional is a single point on its structures, strained to its own lattice but for HSE06 and r²SCAN+rVV10. The main method missed its check against published measurements, most of them taken from abstracts or at second hand: Griffith's toughness was off by 64% (1.3 MPa√m) at the median of 12 measured planes of metallic crystals, and too low in 9, as plastic flow adds to the real one, and the order was right in 60% of the pairs whose measurements differ by over 30%. The plane of lowest toughness was one that is seen to cleave most readily in 36 of 47 crystals."], "members": [{"member": "FeAl", "note": "r²SCAN gives the unstrained FeAl moments of up to 0.84 μB, which lower it by 41 meV an atom. It isn't a ferromagnet, so that was taken as the functional's error, and its own atoms were given no moments.", "r2SCAN": 5.6, "PBEsol": 5.75, "RPBE": 4.79, "r2SCAN+rVV10": 6.11}, {"member": "CoAl", "note": "So no moments are included. ", "r2SCAN": 6.48, "PBEsol": 6.5, "RPBE": 5.28, "r2SCAN+rVV10": 7.06}, {"member": "NiAl", "note": "From either of two starts, a single point for PBEsol's value kept under half the moments of the state that it repeats, so it may be another magnetic state's. From either of two starts, a single point for RPBE's value kept under half the moments of the state that it repeats, so it may be another magnetic state's. r²SCAN gave the host's atoms at the faces moments of up to 0.46 μB, though the crystal isn't a magnet. It tends to overstate metals' magnetism.", "r2SCAN": 5.04, "PBEsol": 5.12, "RPBE": 4.15, "r2SCAN+rVV10": 5.55}, {"member": "NiGa", "note": "From either of two starts, a single point for PBEsol's value kept under half the moments of the state that it repeats, so it may be another magnetic state's. From either of two starts, a single point for RPBE's value kept under half the moments of the state that it repeats, so it may be another magnetic state's. r²SCAN gave the host's atoms at the faces moments of up to 0.42 μB, though the crystal isn't a magnet. It tends to overstate metals' magnetism.", "r2SCAN": 3.56, "PBEsol": 3.78, "RPBE": 2.65, "r2SCAN+rVV10": 4.19}, {"member": "CuBe", "r2SCAN": 4.16, "PBEsol": 4.36, "RPBE": 3.44, "r2SCAN+rVV10": 4.64}, {"member": "CuZn", "r2SCAN": 3.21, "PBEsol": 3.34, "RPBE": 2.3, "r2SCAN+rVV10": 3.74}, {"member": "CuPd", "r2SCAN": 3.75, "PBEsol": 4.05, "RPBE": 2.76, "r2SCAN+rVV10": 4.39}, {"member": "RuAl", "note": "From either of two starts, a single point for PBEsol's value kept under half the moments of the state that it repeats, so it may be another magnetic state's. From either of two starts, a single point for RPBE's value kept under half the moments of the state that it repeats, so it may be another magnetic state's. r²SCAN gave the host's atoms at the faces moments of up to 1.15 μB, though the crystal isn't a magnet. It tends to overstate metals' magnetism.", "r2SCAN": 5.52, "PBEsol": 5.88, "RPBE": 4.84, "r2SCAN+rVV10": 6.09}, {"member": "RuSi", "note": "From either of two starts, a single point for PBEsol's value kept under half the moments of the state that it repeats, so it may be another magnetic state's. From either of two starts, a single point for RPBE's value kept under half the moments of the state that it repeats, so it may be another magnetic state's. r²SCAN gave the host's atoms at the faces moments of up to 0.13 μB, though the crystal isn't a magnet. It tends to overstate metals' magnetism.", "r2SCAN": 3.72, "PBEsol": 4.38, "RPBE": 3.24, "r2SCAN+rVV10": 4.42}, {"member": "RuTi", "note": "From either of two starts, a single point for PBEsol's value kept under half the moments of the state that it repeats, so it may be another magnetic state's. r²SCAN gave the host's atoms at the faces moments of up to 0.76 μB, though the crystal isn't a magnet. It tends to overstate metals' magnetism.", "r2SCAN": 6.03, "PBEsol": 6.31, "RPBE": 5.08, "r2SCAN+rVV10": 6.7}, {"member": "RhAl", "note": "From either of two starts, a single point for PBEsol's value kept under half the moments of the state that it repeats, so it may be another magnetic state's. From either of two starts, a single point for RPBE's value kept under half the moments of the state that it repeats, so it may be another magnetic state's. r²SCAN gave the host's atoms at the faces moments of up to 0.26 μB, though the crystal isn't a magnet. It tends to overstate metals' magnetism.", "r2SCAN": 4.9, "PBEsol": 5.05, "RPBE": 4.09, "r2SCAN+rVV10": 5.47}, {"member": "IrAl", "r2SCAN": 4.9, "PBEsol": 5.07, "RPBE": 4.11, "r2SCAN+rVV10": 5.52}], "agreement": {"margin": 0.03, "all methods": {"on_each_member's_sign": {"agree": 12, "disagree": 0}, "on_each_pair's_order": {"agree": 61, "disagree": 1, "too_close_to_tell": 4}}, "PBEsol against r2SCAN": {"on_each_member's_sign": {"agree": 12, "disagree": 0}, "on_each_pair's_order": {"agree": 62, "disagree": 1, "too_close_to_tell": 3}, "mean_difference": 0.227, "mean_absolute_difference_as_percent_of_the_mean_size": 4.8, "mean_absolute_difference_in_changes_between_members_as_percent_of_their_mean_size": 14.0}, "RPBE against r2SCAN": {"on_each_member's_sign": {"agree": 12, "disagree": 0}, "on_each_pair's_order": {"agree": 63, "disagree": 1, "too_close_to_tell": 2}, "mean_difference": -0.845, "mean_absolute_difference_as_percent_of_the_mean_size": 17.8, "mean_absolute_difference_in_changes_between_members_as_percent_of_their_mean_size": 16.1}, "r2SCAN+rVV10 against r2SCAN": {"on_each_member's_sign": {"agree": 12, "disagree": 0}, "on_each_pair's_order": {"agree": 62, "disagree": 0, "too_close_to_tell": 4}, "mean_difference": 0.584, "mean_absolute_difference_as_percent_of_the_mean_size": 12.3, "mean_absolute_difference_in_changes_between_members_as_percent_of_their_mean_size": 6.6}}}, {"quantity": "the rigid work of separation, in J/m²", "methods_and_checks": ["The work of separation is the energy to part the crystal at a cut, per unit area, and so is the sum of the two new faces' energies. The rigid one moves the two sides apart with no atom relaxed, and the traction is its slope with the opening. r²SCAN relaxed a member in VASP 6.6.1 (a patched build), and any other functional is a single point on its structures, strained to its own lattice but for HSE06 and r²SCAN+rVV10. The main method missed its check against published measurements, most of them taken from abstracts or at second hand: Griffith's toughness was off by 64% (1.3 MPa√m) at the median of 12 measured planes of metallic crystals, and too low in 9, as plastic flow adds to the real one, and the order was right in 60% of the pairs whose measurements differ by over 30%. The plane of lowest toughness was one that is seen to cleave most readily in 36 of 47 crystals."], "members": [{"member": "FeAl", "note": "r²SCAN gives the unstrained FeAl moments of up to 0.84 μB, which lower it by 41 meV an atom. It isn't a ferromagnet, so that was taken as the functional's error, and its own atoms were given no moments.", "r2SCAN": 6.31, "PBEsol": 6.38, "RPBE": 5.35, "r2SCAN+rVV10": 6.83}, {"member": "CoAl", "note": "So no moments are included. ", "r2SCAN": 6.92, "PBEsol": 6.82, "RPBE": 5.72, "r2SCAN+rVV10": 7.44}, {"member": "NiAl", "note": "From either of two starts, a single point for PBEsol's value kept under half the moments of the state that it repeats, so it may be another magnetic state's. From either of two starts, a single point for RPBE's value kept under half the moments of the state that it repeats, so it may be another magnetic state's. r²SCAN gave the host's atoms at the faces moments of up to 0.46 μB, though the crystal isn't a magnet. It tends to overstate metals' magnetism.", "r2SCAN": 5.36, "PBEsol": 5.41, "RPBE": 4.42, "r2SCAN+rVV10": 5.85}, {"member": "NiGa", "note": "From either of two starts, a single point for PBEsol's value kept under half the moments of the state that it repeats, so it may be another magnetic state's. From either of two starts, a single point for RPBE's value kept under half the moments of the state that it repeats, so it may be another magnetic state's. r²SCAN gave the host's atoms at the faces moments of up to 0.42 μB, though the crystal isn't a magnet. It tends to overstate metals' magnetism.", "r2SCAN": 4.34, "PBEsol": 4.47, "RPBE": 3.3, "r2SCAN+rVV10": 4.93}, {"member": "CuBe", "r2SCAN": 4.35, "PBEsol": 4.51, "RPBE": 3.62, "r2SCAN+rVV10": 4.82}, {"member": "CuZn", "r2SCAN": 3.29, "PBEsol": 3.41, "RPBE": 2.35, "r2SCAN+rVV10": 3.83}, {"member": "CuPd", "r2SCAN": 3.79, "PBEsol": 4.08, "RPBE": 2.78, "r2SCAN+rVV10": 4.44}, {"member": "RuAl", "note": "From either of two starts, a single point for PBEsol's value kept under half the moments of the state that it repeats, so it may be another magnetic state's. From either of two starts, a single point for RPBE's value kept under half the moments of the state that it repeats, so it may be another magnetic state's. r²SCAN gave the host's atoms at the faces moments of up to 1.15 μB, though the crystal isn't a magnet. It tends to overstate metals' magnetism.", "r2SCAN": 6.11, "PBEsol": 6.36, "RPBE": 5.33, "r2SCAN+rVV10": 6.67}, {"member": "RuSi", "note": "From either of two starts, a single point for PBEsol's value kept under half the moments of the state that it repeats, so it may be another magnetic state's. From either of two starts, a single point for RPBE's value kept under half the moments of the state that it repeats, so it may be another magnetic state's. r²SCAN gave the host's atoms at the faces moments of up to 0.13 μB, though the crystal isn't a magnet. It tends to overstate metals' magnetism.", "r2SCAN": 6.67, "PBEsol": 7.02, "RPBE": 5.76, "r2SCAN+rVV10": 7.35}, {"member": "RuTi", "note": "From either of two starts, a single point for PBEsol's value kept under half the moments of the state that it repeats, so it may be another magnetic state's. r²SCAN gave the host's atoms at the faces moments of up to 0.76 μB, though the crystal isn't a magnet. It tends to overstate metals' magnetism.", "r2SCAN": 6.97, "PBEsol": 7.21, "RPBE": 6.01, "r2SCAN+rVV10": 7.6}, {"member": "RhAl", "note": "From either of two starts, a single point for PBEsol's value kept under half the moments of the state that it repeats, so it may be another magnetic state's. From either of two starts, a single point for RPBE's value kept under half the moments of the state that it repeats, so it may be another magnetic state's. r²SCAN gave the host's atoms at the faces moments of up to 0.26 μB, though the crystal isn't a magnet. It tends to overstate metals' magnetism.", "r2SCAN": 6.34, "PBEsol": 6.56, "RPBE": 5.45, "r2SCAN+rVV10": 6.91}, {"member": "IrAl", "r2SCAN": 7.03, "PBEsol": 7.05, "RPBE": 5.98, "r2SCAN+rVV10": 7.62}], "agreement": {"margin": 0.03, "all methods": {"on_each_member's_sign": {"agree": 12, "disagree": 0}, "on_each_pair's_order": {"agree": 60, "disagree": 3, "too_close_to_tell": 3}}, "PBEsol against r2SCAN": {"on_each_member's_sign": {"agree": 12, "disagree": 0}, "on_each_pair's_order": {"agree": 60, "disagree": 2, "too_close_to_tell": 4}, "mean_difference": 0.15, "mean_absolute_difference_as_percent_of_the_mean_size": 3.0, "mean_absolute_difference_in_changes_between_members_as_percent_of_their_mean_size": 9.7}, "RPBE against r2SCAN": {"on_each_member's_sign": {"agree": 12, "disagree": 0}, "on_each_pair's_order": {"agree": 61, "disagree": 1, "too_close_to_tell": 4}, "mean_difference": -0.951, "mean_absolute_difference_as_percent_of_the_mean_size": 16.9, "mean_absolute_difference_in_changes_between_members_as_percent_of_their_mean_size": 9.0}, "r2SCAN+rVV10 against r2SCAN": {"on_each_member's_sign": {"agree": 12, "disagree": 0}, "on_each_pair's_order": {"agree": 63, "disagree": 0, "too_close_to_tell": 3}, "mean_difference": 0.568, "mean_absolute_difference_as_percent_of_the_mean_size": 10.1, "mean_absolute_difference_in_changes_between_members_as_percent_of_their_mean_size": 4.9}}}, {"quantity": "the peak of the rigid traction, in GPa", "methods_and_checks": ["The work of separation is the energy to part the crystal at a cut, per unit area, and so is the sum of the two new faces' energies. The rigid one moves the two sides apart with no atom relaxed, and the traction is its slope with the opening. r²SCAN relaxed a member in VASP 6.6.1 (a patched build), and any other functional is a single point on its structures, strained to its own lattice but for HSE06 and r²SCAN+rVV10. The main method missed its check against published measurements, most of them taken from abstracts or at second hand: Griffith's toughness was off by 64% (1.3 MPa√m) at the median of 12 measured planes of metallic crystals, and too low in 9, as plastic flow adds to the real one, and the order was right in 60% of the pairs whose measurements differ by over 30%. The plane of lowest toughness was one that is seen to cleave most readily in 36 of 47 crystals."], "members": [{"member": "FeAl", "note": "r²SCAN gives the unstrained FeAl moments of up to 0.84 μB, which lower it by 41 meV an atom. It isn't a ferromagnet, so that was taken as the functional's error, and its own atoms were given no moments.", "r2SCAN": 37.7, "PBEsol": 36.5, "RPBE": 31.6, "r2SCAN+rVV10": 38.8}, {"member": "CoAl", "note": "So no moments are included. ", "r2SCAN": 38.9, "PBEsol": 36.4, "RPBE": 31.6, "r2SCAN+rVV10": 40.0}, {"member": "NiAl", "note": "From either of two starts, a single point for PBEsol's value kept under half the moments of the state that it repeats, so it may be another magnetic state's. From either of two starts, a single point for RPBE's value kept under half the moments of the state that it repeats, so it may be another magnetic state's. r²SCAN gave the host's atoms at the faces moments of up to 0.46 μB, though the crystal isn't a magnet. It tends to overstate metals' magnetism.", "r2SCAN": 29.8, "PBEsol": 28.6, "RPBE": 24.2, "r2SCAN+rVV10": 30.8}, {"member": "NiGa", "note": "From either of two starts, a single point for PBEsol's value kept under half the moments of the state that it repeats, so it may be another magnetic state's. From either of two starts, a single point for RPBE's value kept under half the moments of the state that it repeats, so it may be another magnetic state's. r²SCAN gave the host's atoms at the faces moments of up to 0.42 μB, though the crystal isn't a magnet. It tends to overstate metals' magnetism.", "r2SCAN": 24.1, "PBEsol": 24.3, "RPBE": 18.9, "r2SCAN+rVV10": 25.7}, {"member": "CuBe", "r2SCAN": 25.7, "PBEsol": 25.9, "RPBE": 22.0, "r2SCAN+rVV10": 26.6}, {"member": "CuZn", "r2SCAN": 18.7, "PBEsol": 19.4, "RPBE": 14.0, "r2SCAN+rVV10": 20.1}, {"member": "CuPd", "r2SCAN": 23.4, "PBEsol": 25.6, "RPBE": 18.4, "r2SCAN+rVV10": 25.3}, {"member": "RuAl", "note": "From either of two starts, a single point for PBEsol's value kept under half the moments of the state that it repeats, so it may be another magnetic state's. From either of two starts, a single point for RPBE's value kept under half the moments of the state that it repeats, so it may be another magnetic state's. r²SCAN gave the host's atoms at the faces moments of up to 1.15 μB, though the crystal isn't a magnet. It tends to overstate metals' magnetism.", "r2SCAN": 37.0, "PBEsol": 37.6, "RPBE": 32.8, "r2SCAN+rVV10": 38.2}, {"member": "RuSi", "note": "From either of two starts, a single point for PBEsol's value kept under half the moments of the state that it repeats, so it may be another magnetic state's. From either of two starts, a single point for RPBE's value kept under half the moments of the state that it repeats, so it may be another magnetic state's. r²SCAN gave the host's atoms at the faces moments of up to 0.13 μB, though the crystal isn't a magnet. It tends to overstate metals' magnetism.", "r2SCAN": 42.6, "PBEsol": 43.1, "RPBE": 37.5, "r2SCAN+rVV10": 44.1}, {"member": "RuTi", "note": "From either of two starts, a single point for PBEsol's value kept under half the moments of the state that it repeats, so it may be another magnetic state's. r²SCAN gave the host's atoms at the faces moments of up to 0.76 μB, though the crystal isn't a magnet. It tends to overstate metals' magnetism.", "r2SCAN": 43.6, "PBEsol": 43.0, "RPBE": 37.1, "r2SCAN+rVV10": 45.4}, {"member": "RhAl", "note": "From either of two starts, a single point for PBEsol's value kept under half the moments of the state that it repeats, so it may be another magnetic state's. From either of two starts, a single point for RPBE's value kept under half the moments of the state that it repeats, so it may be another magnetic state's. r²SCAN gave the host's atoms at the faces moments of up to 0.26 μB, though the crystal isn't a magnet. It tends to overstate metals' magnetism.", "r2SCAN": 34.3, "PBEsol": 34.0, "RPBE": 29.1, "r2SCAN+rVV10": 35.5}, {"member": "IrAl", "r2SCAN": 37.4, "PBEsol": 36.9, "RPBE": 32.3, "r2SCAN+rVV10": 38.7}], "agreement": {"margin": 0.3, "all methods": {"on_each_member's_sign": {"agree": 12, "disagree": 0}, "on_each_pair's_order": {"agree": 57, "disagree": 6, "too_close_to_tell": 3}}, "PBEsol against r2SCAN": {"on_each_member's_sign": {"agree": 12, "disagree": 0}, "on_each_pair's_order": {"agree": 57, "disagree": 5, "too_close_to_tell": 4}, "mean_difference": -0.158, "mean_absolute_difference_as_percent_of_the_mean_size": 2.7, "mean_absolute_difference_in_changes_between_members_as_percent_of_their_mean_size": 14.1}, "RPBE against r2SCAN": {"on_each_member's_sign": {"agree": 12, "disagree": 0}, "on_each_pair's_order": {"agree": 59, "disagree": 5, "too_close_to_tell": 2}, "mean_difference": -5.31, "mean_absolute_difference_as_percent_of_the_mean_size": 16.2, "mean_absolute_difference_in_changes_between_members_as_percent_of_their_mean_size": 11.6}, "r2SCAN+rVV10 against r2SCAN": {"on_each_member's_sign": {"agree": 12, "disagree": 0}, "on_each_pair's_order": {"agree": 65, "disagree": 0, "too_close_to_tell": 1}, "mean_difference": 1.33, "mean_absolute_difference_as_percent_of_the_mean_size": 4.1, "mean_absolute_difference_in_changes_between_members_as_percent_of_their_mean_size": 3.8}}}, {"quantity": "Griffith's toughness at its least, in MPa√m", "methods_and_checks": ["The work of separation is the energy to part the crystal at a cut, per unit area, and so is the sum of the two new faces' energies. The rigid one moves the two sides apart with no atom relaxed, and the traction is its slope with the opening. r²SCAN relaxed a member in VASP 6.6.1 (a patched build), and any other functional is a single point on its structures, strained to its own lattice but for HSE06 and r²SCAN+rVV10. The main method missed its check against published measurements, most of them taken from abstracts or at second hand: Griffith's toughness was off by 64% (1.3 MPa√m) at the median of 12 measured planes of metallic crystals, and too low in 9, as plastic flow adds to the real one, and the order was right in 60% of the pairs whose measurements differ by over 30%. The plane of lowest toughness was one that is seen to cleave most readily in 36 of 47 crystals."], "members": [{"member": "FeAl", "note": "r²SCAN gives the unstrained FeAl moments of up to 0.84 μB, which lower it by 41 meV an atom. It isn't a ferromagnet, so that was taken as the functional's error, and its own atoms were given no moments.", "r2SCAN": 1.28}, {"member": "CoAl", "note": "So no moments are included. ", "r2SCAN": 1.49}, {"member": "NiAl", "note": "From either of two starts, a single point for PBEsol's value kept under half the moments of the state that it repeats, so it may be another magnetic state's. From either of two starts, a single point for RPBE's value kept under half the moments of the state that it repeats, so it may be another magnetic state's. r²SCAN gave the host's atoms at the faces moments of up to 0.46 μB, though the crystal isn't a magnet. It tends to overstate metals' magnetism.", "r2SCAN": 1.03}, {"member": "NiGa", "note": "From either of two starts, a single point for PBEsol's value kept under half the moments of the state that it repeats, so it may be another magnetic state's. From either of two starts, a single point for RPBE's value kept under half the moments of the state that it repeats, so it may be another magnetic state's. r²SCAN gave the host's atoms at the faces moments of up to 0.42 μB, though the crystal isn't a magnet. It tends to overstate metals' magnetism.", "r2SCAN": 0.68}, {"member": "CuBe", "r2SCAN": 0.91}, {"member": "CuZn", "r2SCAN": 0.53}, {"member": "CuPd", "r2SCAN": 0.71}, {"member": "RuAl", "note": "From either of two starts, a single point for PBEsol's value kept under half the moments of the state that it repeats, so it may be another magnetic state's. From either of two starts, a single point for RPBE's value kept under half the moments of the state that it repeats, so it may be another magnetic state's. r²SCAN gave the host's atoms at the faces moments of up to 1.15 μB, though the crystal isn't a magnet. It tends to overstate metals' magnetism.", "r2SCAN": 1.3}, {"member": "RuSi", "note": "From either of two starts, a single point for PBEsol's value kept under half the moments of the state that it repeats, so it may be another magnetic state's. From either of two starts, a single point for RPBE's value kept under half the moments of the state that it repeats, so it may be another magnetic state's. r²SCAN gave the host's atoms at the faces moments of up to 0.13 μB, though the crystal isn't a magnet. It tends to overstate metals' magnetism.", "r2SCAN": 1.13}, {"member": "RuTi", "note": "From either of two starts, a single point for PBEsol's value kept under half the moments of the state that it repeats, so it may be another magnetic state's. r²SCAN gave the host's atoms at the faces moments of up to 0.76 μB, though the crystal isn't a magnet. It tends to overstate metals' magnetism.", "r2SCAN": 1.43}, {"member": "RhAl", "note": "From either of two starts, a single point for PBEsol's value kept under half the moments of the state that it repeats, so it may be another magnetic state's. From either of two starts, a single point for RPBE's value kept under half the moments of the state that it repeats, so it may be another magnetic state's. r²SCAN gave the host's atoms at the faces moments of up to 0.26 μB, though the crystal isn't a magnet. It tends to overstate metals' magnetism.", "r2SCAN": 1.26}, {"member": "IrAl", "r2SCAN": 1.3}]}]}